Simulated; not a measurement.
{"series": "Ions by the loss of F from fluoroethyl radicals, in the gas", "what_changes": "the number and places of the fluorines", "about": "These values are gathered from the members' own records, and the series may have further members that aren't given here. A pair of members is compared in the methods that have both. The methods disagree on it if two put it in opposite orders, each by more than any stated margin, and it's otherwise too close to tell if one is within that margin. Signs are counted likewise. A percentage is null where the mean size is within the margin. Agreement between methods doesn't show that they're right.", "quantities": [{"quantity": "the threshold at 0 K of dissociative attachment, with the electron on what is lost, in eV", "methods_and_checks": ["A threshold is the least energy that an electron has to bring for the parts at rest, with no barrier or resonance calculated, and a negative one means that the step gives out energy. Single points in PySCF, in a triple-zeta basis with diffuse functions (quadruple zeta for CCSD(T)), on ωB97X-D3(BJ) structures, with a shared spin–orbit shift and, unless the value is vertical, zero-point energy. A member may never have been made. Each ion has the lowest form that any start reached. Other isomers weren't searched for, and may lie lower. Thresholds of attachment aren't checked against measurements."], "members": [{"member": "e⁻ + CH3CHF → CH3CH + F⁻", "note": "The singlet of CH3CH lies too close to its triplet to be sure of its spin.", "ωB97M-V": 1.91, "PBE0-D3(BJ)": 1.94, "r²SCAN-D4": 1.84, "B2GP-PLYP-D3(BJ)": 1.8, "CCSD(T)": 1.81}, {"member": "e⁻ + CH2FCH2 → C2H4 + F⁻", "ωB97M-V": -1.32, "PBE0-D3(BJ)": -1.07, "r²SCAN-D4": -1.03, "B2GP-PLYP-D3(BJ)": -1.37, "CCSD(T)": -1.41}, {"member": "e⁻ + CH3CF2 → CH3CF + F⁻", "ωB97M-V": 1.24, "PBE0-D3(BJ)": 1.64, "r²SCAN-D4": 1.7, "B2GP-PLYP-D3(BJ)": 1.34, "CCSD(T)": 1.25}, {"member": "e⁻ + CH2FCHF → C2H3F + F⁻", "ωB97M-V": -1.36, "PBE0-D3(BJ)": -1.13, "r²SCAN-D4": -1.1, "B2GP-PLYP-D3(BJ)": -1.42, "CCSD(T)": -1.46}, {"member": "e⁻ + CH2FCHF → CH2FCH + F⁻", "note": "The methods disagree on the spin of CH2FCH: the singlet is lower in ωB97M-V, by up to 0.15 eV. The relaxed CH2FCH is taken as the triplet in every method.", "ωB97M-V": 1.92, "PBE0-D3(BJ)": 1.95, "r²SCAN-D4": 1.86, "B2GP-PLYP-D3(BJ)": 1.81, "CCSD(T)": 1.82}, {"member": "e⁻ + CHF2CH2 → C2H3F + F⁻", "ωB97M-V": -1.06, "PBE0-D3(BJ)": -0.85, "r²SCAN-D4": -0.78, "B2GP-PLYP-D3(BJ)": -1.11, "CCSD(T)": -1.12}, {"member": "e⁻ + CH2FCF2 → CH2=CF2 + F⁻", "ωB97M-V": -1.38, "PBE0-D3(BJ)": -1.15, "r²SCAN-D4": -1.12, "B2GP-PLYP-D3(BJ)": -1.4, "CCSD(T)": -1.44}, {"member": "e⁻ + CH2FCF2 → CH2FCF + F⁻", "ωB97M-V": 1.19, "PBE0-D3(BJ)": 1.57, "r²SCAN-D4": 1.62, "B2GP-PLYP-D3(BJ)": 1.28, "CCSD(T)": 1.19}, {"member": "e⁻ + CHF2CHF → CHF2CH + F⁻", "ωB97M-V": 1.89, "PBE0-D3(BJ)": 1.93, "r²SCAN-D4": 1.83, "B2GP-PLYP-D3(BJ)": 1.78, "CCSD(T)": 1.79}, {"member": "e⁻ + CHF2CHF → CHF=CHF + F⁻", "ωB97M-V": -0.92, "PBE0-D3(BJ)": -0.72, "r²SCAN-D4": -0.67, "B2GP-PLYP-D3(BJ)": -0.98, "CCSD(T)": -1.0}, {"member": "e⁻ + CF3CH2 → CH2=CF2 + F⁻", "ωB97M-V": -0.7, "PBE0-D3(BJ)": -0.53, "r²SCAN-D4": -0.43, "B2GP-PLYP-D3(BJ)": -0.75, "CCSD(T)": -0.73}, {"member": "e⁻ + CHF2CF2 → C2HF3 + F⁻", "ωB97M-V": -0.81, "PBE0-D3(BJ)": -0.61, "r²SCAN-D4": -0.54, "B2GP-PLYP-D3(BJ)": -0.83, "CCSD(T)": -0.85}, {"member": "e⁻ + CHF2CF2 → CHF2CF + F⁻", "ωB97M-V": 1.38, "PBE0-D3(BJ)": 1.79, "r²SCAN-D4": 1.86, "B2GP-PLYP-D3(BJ)": 1.47, "CCSD(T)": 1.35}, {"member": "e⁻ + CF3CHF → C2HF3 + F⁻", "ωB97M-V": -0.44, "PBE0-D3(BJ)": -0.28, "r²SCAN-D4": -0.18, "B2GP-PLYP-D3(BJ)": -0.49, "CCSD(T)": -0.49}, {"member": "e⁻ + CF3CHF → CF3CH + F⁻", "ωB97M-V": 1.88, "PBE0-D3(BJ)": 1.92, "r²SCAN-D4": 1.82, "B2GP-PLYP-D3(BJ)": 1.76, "CCSD(T)": 1.78}, {"member": "e⁻ + C2F5 → C2F4 + F⁻", "ωB97M-V": -0.22, "PBE0-D3(BJ)": -0.07, "r²SCAN-D4": 0.05, "B2GP-PLYP-D3(BJ)": -0.25, "CCSD(T)": -0.24}, {"member": "e⁻ + C2F5 → CF3CF + F⁻", "ωB97M-V": 1.38, "PBE0-D3(BJ)": 1.79, "r²SCAN-D4": 1.86, "B2GP-PLYP-D3(BJ)": 1.47, "CCSD(T)": 1.35}], "agreement": {"margin": 0.05, "all methods": {"on_each_member's_sign": {"agree": 16, "disagree": 0, "too_close_to_tell": 1}, "on_each_pair's_order": {"agree": 117, "disagree": 0, "too_close_to_tell": 19}}, "PBE0-D3(BJ) against ωB97M-V": {"on_each_member's_sign": {"agree": 17, "disagree": 0}, "on_each_pair's_order": {"agree": 126, "disagree": 0, "too_close_to_tell": 10}, "mean_difference": 0.208, "mean_absolute_difference_as_percent_of_the_mean_size": 16.9, "mean_absolute_difference_in_changes_between_members_as_percent_of_their_mean_size": 9.9}, "r²SCAN-D4 against ωB97M-V": {"on_each_member's_sign": {"agree": 16, "disagree": 0, "too_close_to_tell": 1}, "on_each_pair's_order": {"agree": 118, "disagree": 0, "too_close_to_tell": 18}, "mean_difference": 0.236, "mean_absolute_difference_as_percent_of_the_mean_size": 21.5, "mean_absolute_difference_in_changes_between_members_as_percent_of_their_mean_size": 13.4}, "B2GP-PLYP-D3(BJ) against ωB97M-V": {"on_each_member's_sign": {"agree": 17, "disagree": 0}, "on_each_pair's_order": {"agree": 125, "disagree": 0, "too_close_to_tell": 11}, "mean_difference": -0.0276, "mean_absolute_difference_as_percent_of_the_mean_size": 5.8, "mean_absolute_difference_in_changes_between_members_as_percent_of_their_mean_size": 5.4}, "CCSD(T) against ωB97M-V": {"on_each_member's_sign": {"agree": 17, "disagree": 0}, "on_each_pair's_order": {"agree": 125, "disagree": 0, "too_close_to_tell": 11}, "mean_difference": -0.0576, "mean_absolute_difference_as_percent_of_the_mean_size": 4.8, "mean_absolute_difference_in_changes_between_members_as_percent_of_their_mean_size": 2.8}}}, {"quantity": "the threshold at 0 K of dissociative ionisation, in eV", "methods_and_checks": ["A threshold is the least energy that an electron has to bring for the parts at rest, with no barrier or resonance calculated, and a negative one means that the step gives out energy. Single points in PySCF, in a triple-zeta basis with diffuse functions (quadruple zeta for CCSD(T)), on ωB97X-D3(BJ) structures, with a shared spin–orbit shift and, unless the value is vertical, zero-point energy. A member may never have been made. Each ion has the lowest form that any start reached. Other isomers weren't searched for, and may lie lower. The check that follows covers only the members that are marked as within it. On 16 measured thresholds of dissociative ionisation (of halomethanes, three hydrides and three carbonyls), ωB97M-V is off by a mean of 0.25 eV (2.1%), which passes the limit of 3% that was set beforehand, as do its trends."], "members": [{"member": "e⁻ + CH3CHF → CH3CH⁺ (rearranged) + F + 2 e⁻", "note": "CH3CH⁺ has 1 stretched or broken C–H bond (2.17 Å) and 1 new C–H contact at a bonding distance (1.09 Å). So this value isn't comparable with an intact ion's.", "ωB97M-V": 12.42, "PBE0-D3(BJ)": 12.55, "r²SCAN-D4": 12.61, "B2GP-PLYP-D3(BJ)": 12.42, "CCSD(T)": 12.55}, {"member": "e⁻ + CH2FCH2 → C2H4⁺ + F + 2 e⁻", "ωB97M-V": 12.25, "PBE0-D3(BJ)": 12.36, "r²SCAN-D4": 12.43, "B2GP-PLYP-D3(BJ)": 12.26, "CCSD(T)": 12.4}, {"member": "e⁻ + CH3CF2 → CH3CF⁺ + F + 2 e⁻", "ωB97M-V": 13.54, "PBE0-D3(BJ)": 13.56, "r²SCAN-D4": 13.57, "B2GP-PLYP-D3(BJ)": 13.53, "CCSD(T)": 13.62}, {"member": "e⁻ + CH2FCHF → C2H3F⁺ + F + 2 e⁻", "ωB97M-V": 12.06, "PBE0-D3(BJ)": 12.14, "r²SCAN-D4": 12.18, "B2GP-PLYP-D3(BJ)": 12.07, "CCSD(T)": 12.18}, {"member": "e⁻ + CH2FCHF → CH2FCH⁺ (rearranged) + F + 2 e⁻", "note": "CH2FCH⁺ has 1 stretched or broken C–H bond (2.17 Å) and 1 new C–H contact at a bonding distance (1.09 Å). So this value isn't comparable with an intact ion's.", "ωB97M-V": 12.06, "PBE0-D3(BJ)": 12.14, "r²SCAN-D4": 12.18, "B2GP-PLYP-D3(BJ)": 12.07, "CCSD(T)": 12.18}, {"member": "e⁻ + CHF2CH2 → C2H3F⁺ + F + 2 e⁻", "ωB97M-V": 12.36, "PBE0-D3(BJ)": 12.42, "r²SCAN-D4": 12.5, "B2GP-PLYP-D3(BJ)": 12.38, "CCSD(T)": 12.53}, {"member": "e⁻ + CHF2CF2 → C2HF3⁺ + F + 2 e⁻", "ωB97M-V": 12.35, "PBE0-D3(BJ)": 12.37, "r²SCAN-D4": 12.4, "B2GP-PLYP-D3(BJ)": 12.43, "CCSD(T)": 12.57}, {"member": "e⁻ + CHF2CF2 → CHF2CF⁺ + F + 2 e⁻", "ωB97M-V": 14.72, "PBE0-D3(BJ)": 14.79, "r²SCAN-D4": 14.81, "B2GP-PLYP-D3(BJ)": 14.75, "CCSD(T)": 14.79}, {"member": "e⁻ + CF3CHF → C2HF3⁺ + F + 2 e⁻", "ωB97M-V": 12.71, "PBE0-D3(BJ)": 12.7, "r²SCAN-D4": 12.75, "B2GP-PLYP-D3(BJ)": 12.76, "CCSD(T)": 12.93}, {"member": "e⁻ + CF3CHF → CF3CH⁺ (rearranged) + F + 2 e⁻", "note": "CF3CH⁺ has 1 stretched or broken C–F bond (2.30 Å) and 1 new C–F contact at a bonding distance (1.27 Å). So this value isn't comparable with an intact ion's.", "ωB97M-V": 12.71, "PBE0-D3(BJ)": 12.7, "r²SCAN-D4": 12.75, "B2GP-PLYP-D3(BJ)": 12.76, "CCSD(T)": 12.92}, {"member": "e⁻ + C2F5 → C2F4⁺ + F + 2 e⁻", "ωB97M-V": 12.88, "PBE0-D3(BJ)": 12.85, "r²SCAN-D4": 12.89, "B2GP-PLYP-D3(BJ)": 12.97, "CCSD(T)": 13.15}, {"member": "e⁻ + C2F5 → CF3CF⁺ + F + 2 e⁻", "ωB97M-V": 15.09, "PBE0-D3(BJ)": 15.16, "r²SCAN-D4": 15.16, "B2GP-PLYP-D3(BJ)": 15.13, "CCSD(T)": 15.17}], "agreement": {"margin": 0.05, "all methods": {"on_each_member's_sign": {"agree": 12, "disagree": 0}, "on_each_pair's_order": {"agree": 60, "disagree": 0, "too_close_to_tell": 6}}, "PBE0-D3(BJ) against ωB97M-V": {"on_each_member's_sign": {"agree": 12, "disagree": 0}, "on_each_pair's_order": {"agree": 62, "disagree": 0, "too_close_to_tell": 4}, "mean_difference": 0.0492, "mean_absolute_difference_as_percent_of_the_mean_size": 0.4, "mean_absolute_difference_in_changes_between_members_as_percent_of_their_mean_size": 5.6}, "r²SCAN-D4 against ωB97M-V": {"on_each_member's_sign": {"agree": 12, "disagree": 0}, "on_each_pair's_order": {"agree": 62, "disagree": 0, "too_close_to_tell": 4}, "mean_difference": 0.09, "mean_absolute_difference_as_percent_of_the_mean_size": 0.7, "mean_absolute_difference_in_changes_between_members_as_percent_of_their_mean_size": 6.6}, "B2GP-PLYP-D3(BJ) against ωB97M-V": {"on_each_member's_sign": {"agree": 12, "disagree": 0}, "on_each_pair's_order": {"agree": 61, "disagree": 0, "too_close_to_tell": 5}, "mean_difference": 0.0317, "mean_absolute_difference_as_percent_of_the_mean_size": 0.3, "mean_absolute_difference_in_changes_between_members_as_percent_of_their_mean_size": 3.4}, "CCSD(T) against ωB97M-V": {"on_each_member's_sign": {"agree": 12, "disagree": 0}, "on_each_pair's_order": {"agree": 61, "disagree": 0, "too_close_to_tell": 5}, "mean_difference": 0.153, "mean_absolute_difference_as_percent_of_the_mean_size": 1.2, "mean_absolute_difference_in_changes_between_members_as_percent_of_their_mean_size": 7.2}}}, {"quantity": "the threshold at 0 K of dissociative attachment, with the electron on what remains, in eV", "methods_and_checks": ["A threshold is the least energy that an electron has to bring for the parts at rest, with no barrier or resonance calculated, and a negative one means that the step gives out energy. Single points in PySCF, in a triple-zeta basis with diffuse functions (quadruple zeta for CCSD(T)), on ωB97X-D3(BJ) structures, with a shared spin–orbit shift and, unless the value is vertical, zero-point energy. A member may never have been made. Each ion has the lowest form that any start reached. Other isomers weren't searched for, and may lie lower. Thresholds of attachment aren't checked against measurements."], "members": [{"member": "e⁻ + CH3CHF → CH3CH⁻ + F", "ωB97M-V": 4.88, "PBE0-D3(BJ)": 4.94, "r²SCAN-D4": 4.92, "B2GP-PLYP-D3(BJ)": 4.89, "CCSD(T)": 4.8}, {"member": "e⁻ + CH3CF2 → CH3CF⁻ + F", "ωB97M-V": 4.38, "PBE0-D3(BJ)": 4.49, "r²SCAN-D4": 4.48, "B2GP-PLYP-D3(BJ)": 4.41, "CCSD(T)": 4.35}, {"member": "e⁻ + CH2FCHF → CH2FCH⁻ (as loosely held pieces) + F", "note": "CH2FCH⁻ has 1 stretched or broken C–F bond (2.66 Å). Without the long bond, its pieces are C2H3 (Hirshfeld charge -0.35) and F (Hirshfeld charge -0.65). So this value isn't comparable with an intact ion's.", "ωB97M-V": 3.24, "PBE0-D3(BJ)": 3.26, "r²SCAN-D4": 3.18, "B2GP-PLYP-D3(BJ)": 3.12, "CCSD(T)": 3.07}, {"member": "e⁻ + CHF2CF2 → C2HF3⁻ + F", "ωB97M-V": 3.13, "PBE0-D3(BJ)": 3.19, "r²SCAN-D4": 3.21, "B2GP-PLYP-D3(BJ)": 3.15, "CCSD(T)": 3.16}, {"member": "e⁻ + CHF2CF2 → CHF2CF⁻ + F", "ωB97M-V": 3.26, "PBE0-D3(BJ)": 3.4, "r²SCAN-D4": 3.38, "B2GP-PLYP-D3(BJ)": 3.28, "CCSD(T)": 3.25}, {"member": "e⁻ + CF3CHF → C2HF3⁻ + F", "ωB97M-V": 3.49, "PBE0-D3(BJ)": 3.52, "r²SCAN-D4": 3.56, "B2GP-PLYP-D3(BJ)": 3.49, "CCSD(T)": 3.51}, {"member": "e⁻ + CF3CHF → CF3CH⁻ + F", "ωB97M-V": 3.18, "PBE0-D3(BJ)": 3.27, "r²SCAN-D4": 3.23, "B2GP-PLYP-D3(BJ)": 3.18, "CCSD(T)": 3.15}, {"member": "e⁻ + C2F5 → C2F4⁻ + F", "ωB97M-V": 3.14, "PBE0-D3(BJ)": 3.2, "r²SCAN-D4": 3.22, "B2GP-PLYP-D3(BJ)": 3.16, "CCSD(T)": 3.19}, {"member": "e⁻ + C2F5 → CF3CF⁻ + F", "ωB97M-V": 2.92, "PBE0-D3(BJ)": 3.07, "r²SCAN-D4": 3.05, "B2GP-PLYP-D3(BJ)": 2.94, "CCSD(T)": 2.91}], "agreement": {"margin": 0.05, "all methods": {"on_each_member's_sign": {"agree": 9, "disagree": 0}, "on_each_pair's_order": {"agree": 29, "disagree": 3, "too_close_to_tell": 4}}, "PBE0-D3(BJ) against ωB97M-V": {"on_each_member's_sign": {"agree": 9, "disagree": 0}, "on_each_pair's_order": {"agree": 31, "disagree": 0, "too_close_to_tell": 5}, "mean_difference": 0.08, "mean_absolute_difference_as_percent_of_the_mean_size": 2.3, "mean_absolute_difference_in_changes_between_members_as_percent_of_their_mean_size": 7.9}, "r²SCAN-D4 against ωB97M-V": {"on_each_member's_sign": {"agree": 9, "disagree": 0}, "on_each_pair's_order": {"agree": 29, "disagree": 0, "too_close_to_tell": 7}, "mean_difference": 0.0678, "mean_absolute_difference_as_percent_of_the_mean_size": 2.3, "mean_absolute_difference_in_changes_between_members_as_percent_of_their_mean_size": 9.0}, "B2GP-PLYP-D3(BJ) against ωB97M-V": {"on_each_member's_sign": {"agree": 9, "disagree": 0}, "on_each_pair's_order": {"agree": 29, "disagree": 1, "too_close_to_tell": 6}, "mean_difference": 0.0, "mean_absolute_difference_as_percent_of_the_mean_size": 0.8, "mean_absolute_difference_in_changes_between_members_as_percent_of_their_mean_size": 5.7}, "CCSD(T) against ωB97M-V": {"on_each_member's_sign": {"agree": 9, "disagree": 0}, "on_each_pair's_order": {"agree": 29, "disagree": 3, "too_close_to_tell": 4}, "mean_difference": -0.0256, "mean_absolute_difference_as_percent_of_the_mean_size": 1.4, "mean_absolute_difference_in_changes_between_members_as_percent_of_their_mean_size": 10.8}}}]}